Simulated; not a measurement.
{"step": "SiFI* → SiI* + F*", "face": "NiSi(111)", "about": "Part of a network of reactions for the thermal atomic layer deposition of NiSi on itself. The slab was cut from the crystal at rev-vdW-DF2's lattice (a = 5.156, b = 3.364, c = 5.600 Å), and is 8.2 Å thick, with its lowest 57% of atoms held and Ni and Si outermost. In rev-vdW-DF2 it had the lowest surface energy, by only 1 to 3%, of 39 endings of 9 low-index faces that aren't polar, each in its smallest cell, at chemical potentials midway between those of the film's equilibria with its two neighbouring solids. In rev-vdW-DF2's tests of this slab with Cl, CO and an adatom, a finer k-mesh than the energies' moved an energy of adsorption by up to 0.01 eV (0.8%), a wider cell (where the site was the same) by 0.009 eV (0.7%), and more held layers by 0.03 eV (2.3%), where the percentages are of those energies' mean size.", "method": "Plane-wave PAW DFT in our DFT code. rev-vdW-DF2 made the structures and vibrations, from starts that learned potentials proposed, and r²SCAN+rVV10, optB88-vdW and RPBE are single points on those structures. optB88-vdW is close kin to rev-vdW-DF2, so their agreement shows little, and RPBE has no dispersion, so it binds large fragments too weakly. A star marks what is adsorbed. Each fragment is alone in its cell on a clean face, where a film that grows is crowded and rough. Energies are electronic, with no zero-point energy unless they say so. The slab is Ni42Si48, with its lowest 51 atoms held, in a cell of 1.16 nm² by 25 Å, with a dipole correction. Its k-mesh is 2×2 shifted for structures and 3×3 shifted for energies, which are extrapolated from a Gaussian smearing of 0.2 eV. Each energy had a search for lower electronic states. rev-vdW-DF2's also tested for a magnet, and the other methods have spin only where it found one. Wavenumbers are with the slab held still, so by the reduced mass the stretch of a bond to one of its atoms is too low, by up to about half where that atom is much the lighter. Reactants and products are each at their lowest found, and apart, from runs that aren't among those timed here. Atoms count as bonded within 1.22 times the sum of their covalent radii plus 0.1 Å, and hollows of different stacking aren't told apart.", "search": "The learned potential PET-MAD began 18 scans and 40 guesses with the bonds half made, and refined the lowest, which it also tried at 24 other places. Another learned potential climbed from 32 copies of the lowest tops. DFT tried 3 of the lowest paths, and a lower one may exist. Moves between sites and conformers are taken to be faster than the step. One calculator jumped between all these structures, which is the likely cause of any warning on its trajectory's energy.", "known_errors": ["Against 15 barriers of small molecules on Ru, Rh, Ir and NiAl, derived from measurements (three are those of functionals that match molecular beams, one of them RPBE), the mean absolute error was 0.41 eV (46% of the mean size) in rev-vdW-DF2, 0.50 (55%) in r²SCAN+rVV10, 0.35 (39%) in optB88-vdW and 0.16 (18%) in RPBE. On average rev-vdW-DF2 put the 7 from the gas 0.56 eV (77%) too low, the 5 splittings on the surface 0.29 eV (31%) too low and the 3 recombinations 0.28 eV (22%) too high. In rev-vdW-DF2, 29 differences between them of over 0.2 eV (0.87 on average) were 58% off, and 86% had the right sign. So rev-vdW-DF2 missed our pass mark (0.2 eV and 25%, with differences under 50% off and 85% right in sign). RPBE met it. Trends between faces are barely tested. No measured case had a halogen, a precursor or a large ligand, or was on Mo or a silicide.", "A random 162 steps were searched again on PET-MAD alone, about three times as hard and from another seed. In rev-vdW-DF2 its top was over 0.1 eV lower (about 14% of a typical barrier) in 24, and that much higher in 11. Only 10 of the lower ones were converged saddles that lead to the products, and those were at most 0.5 eV lower.", "As a test of the program alone, VASP made r²SCAN+rVV10 single points on the same structures for 1099 steps of smaller fragments without spin. Its barriers differed from our DFT code's by a mean 0.004 eV (0.6% of their mean size), and by at most 0.03."], "outcome": "The top is a saddle that was converged on DFT's forces, with a negative curvature along its mode. DFT relaxations from its two sides gave the structures before and after it. Those could stop at 0.05 eV/Å, so either may be a shelf and no true minimum.", "top_above_the_reactants_eV": {"r²SCAN+rVV10": 1.13, "optB88-vdW": 0.82, "RPBE": 0.76}, "reaction_energy_eV": {"rev-vdW-DF2": -0.74, "r²SCAN+rVV10": -0.77, "optB88-vdW": -0.74, "RPBE": -0.89, "range": "0.15 eV, 19% of their mean size (0.03 eV without RPBE)", "signs": "agree"}, "rates": {"about": "By transition-state theory, at kT/h over the highest in free energy of the top and the two sides, with no tunnelling, diffusion or count of equivalent paths. Where two fragments meet, a constant is per site, and is to be multiplied by both coverages. The adsorbate's atoms vibrate harmonically on a rigid slab, with imaginary modes and those under 50 cm⁻¹ raised to that, which understates the entropy of what is loosely bound.", "°C": [200, 300, 400], "forward": {"rev-vdW-DF2_zero_point_change_to_the_top_eV": -0.02, "rev-vdW-DF2_prefactor_over_the_top_at_300_°C_per_s": "2.8e+12", "log10_rate_constant_per_s": {"rev-vdW-DF2": [3.0, 4.7, 5.9], "r²SCAN+rVV10": [0.7, 2.7, 4.2], "optB88-vdW": [3.9, 5.4, 6.5], "RPBE": [4.5, 5.9, 6.9], "range": [3.8, 3.2, 2.7], "range_without_RPBE": [3.2, 2.7, 2.3]}}, "backward": {"rev-vdW-DF2_zero_point_change_to_the_top_eV": -0.02, "rev-vdW-DF2_prefactor_over_the_top_at_300_°C_per_s": "4.3e+12", "log10_rate_constant_per_s": {"rev-vdW-DF2": [-4.6, -1.6, 0.5], "r²SCAN+rVV10": [-7.3, -3.8, -1.4], "optB88-vdW": [-3.9, -1.0, 1.1], "RPBE": [-4.8, -1.7, 0.4], "range": [3.4, 2.8, 2.5], "range_without_RPBE": [3.4, 2.8, 2.5]}}}, "in_rev-vdW-DF2": {"apart": {"SiFI*": "Si to 1 Ni and 3 Si; I to 1 Si", "F*": "F to 1 Si", "SiI*": "Si to 2 Ni and 3 Si"}, "along_the_path": {"before": {"eV_against_the_top_on_the_structures_mesh": -0.79, "parting_F1–Si2_Å": 1.62, "bonded": "Si to 2 Si"}, "top": {"eV_against_the_top_on_the_structures_mesh": 0.0, "parting_F1–Si2_Å": 2.21, "bonded": "F to 1 Si; Si to 2 Si"}, "after": {"eV_against_the_top_on_the_structures_mesh": -0.94, "parting_F1–Si2_Å": 4.12, "bonded": "F to 1 Si; Si to 2 Ni and 3 Si"}}, "at_the_top": {"bonds_to_the_slab_Å": {"F1–Si(s)": [1.74], "Si2–Si(s)": [2.35, 2.35]}, "own_bonds_Å": {"F1–Si2": 2.21, "Si2–I3": 2.47}, "bader_charge_e": -0.72, "bader_charges_e": {"F1": -0.89, "Si2": 0.56, "I3": -0.4}, "work_function_eV": {"clean": 4.92, "with_it": 4.84}, "largest_move_of_a_slab_atom_Å": 0.32, "wavenumbers_cm-1": "123i 21 24 92 153 170 314 403 442", "structure_Å": "F1 0.00 0.00 1.41; Si2 0.08 2.20 1.44; I3 -0.31 2.45 3.86; Si(s) 0.42 -0.41 -0.22; Si(s) -1.45 1.99 -0.33; Si(s) 1.91 2.53 0.00"}}, "notes_on_the_results": {"doubts": ["SiFI* moves an atom of the slab by 0.9 Å, so it doesn't simply lie on the face as that was cut."]}, "run_times": ["a search for a fragment's poses with the learned potential PET-MAD (93 atoms): 475 s on 16 vCPUs (AMD EPYC).", "a search for a step's saddles with the learned potential PET-MAD (93 atoms): 1,569 s on 16 vCPUs (Intel Xeon).", "rev-vdW-DF2 search for a saddle and its ends in our DFT code, with the learned potential PET-MAD choosing the steps, 2 runs (93 atoms): 859 to 1,386 s each on 16 vCPUs (AMD EPYC, Intel Xeon).", "rev-vdW-DF2 relaxation of a slab in our DFT code (90 atoms): 40 s on 16 vCPUs (AMD EPYC).", "rev-vdW-DF2 single point on a slab in our DFT code, with a search for lower electronic states, 3 runs (90 to 93 atoms): 27 to 332 s each on 16 vCPUs (AMD EPYC, Intel Xeon).", "r²SCAN+rVV10 single point on a slab in our DFT code, with a search for lower electronic states, 2 runs (90 to 93 atoms): 126 to 175 s each on 16 vCPUs (AMD EPYC).", "optB88-vdW single point on a slab in our DFT code, with a search for lower electronic states, 2 runs (90 to 93 atoms): 44 to 59 s each on 16 vCPUs (AMD EPYC).", "RPBE single point on a slab in our DFT code, with a search for lower electronic states, 2 runs (90 to 93 atoms): 29 to 42 s each on 16 vCPUs (AMD EPYC).", "searches for saddles and their ends with a learned potential, and not DFT (93 atoms): 6 s on one shared H100.", "rev-vdW-DF2 force constants of an adsorbate by finite differences in our DFT code (93 atoms): 675 s on 16 vCPUs (Intel Xeon)."]}